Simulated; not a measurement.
{"formula": "Ti5NbPd4", "space_group": "P4/mmm", "property": "plasma frequency and Fermi velocity", "method": {"name": "r²SCAN", "program": "The DFT code and BoltzTraP2 26.3.1", "known_error": "In our tests on 28 metals, its plasma frequencies missed the measured ones by 13% in the median and were mostly too high, most of all in the magnets Fe and FeSn, at 1.7 and 2.6 times the measured."}, "notes": ["BoltzTraP2 interpolated the bands from 3139 irreducible k-points. The sums over the Fermi surface are at 300 K, without spin–orbit coupling. The plasma frequency is Drude's, unscreened. All electrons are taken to have one mean free path λ, which isn't calculated. Correlations that make electrons heavier are left out.", "These are the figures of the magnetic order that is given, and can change much with that order.", "The remaining notes are on the crystal's structure and ground state.", "r²SCAN can give a metal moments that are too large, or that the real one lacks, and can choose the wrong order."], "structure": {"cell": {"a": 3.288, "c": 14.856}, "sites": [["Ti", "1a", 0, 0, 0], ["Ti", "2g", 0, 0, 0.195], ["Ti", "2g", 0, 0, 0.3966], ["Nb", "1d", 0.5, 0.5, 0.5], ["Pd", "2h", 0.5, 0.5, 0.0961], ["Pd", "2h", 0.5, 0.5, 0.2887]], "relaxed_in": "r²SCAN", "starting_structure": "a calculated one from the Alexandria database"}, "values": {"plasma_frequency_eV": 2.59, "rms_fermi_velocity_1e5_m_per_s": 2.17, "resistivity_times_mean_free_path_1e-16_ohm_m2": 17.4, "lowest_plasma_frequency_eV": 2.12, "highest_plasma_frequency_eV": 2.8, "resistivity_times_mean_free_path_along_best_axis_1e-16_ohm_m2": 14.8, "resistivity_times_mean_free_path_along_worst_axis_1e-16_ohm_m2": 26.6}, "ground_state": {"method": "r²SCAN", "program": "dft", "energy_above_hull_meV_per_atom": 56, "magnetic_order": "antiferromagnetic"}, "notes_on_the_results": {"notes": ["The plasma frequency is 2.80 eV in the ab plane and 2.12 along c, with a root mean square of 2.59. On their own k-mesh, these sums have 0.88 states per eV and atom at the Fermi level.", "The resistivity times λ is 14.8 × 10⁻¹⁶ Ω m² in the ab plane and 26.6 along c, with a harmonic mean of 17.4."]}, "run_times": {"this_property": ["r²SCAN single point with band energies, 24 runs (20 atoms, 288 k-points, spin-polarised): from 50 s (bands at 72 k-points) to 2.6 min (bands at 320 k-points) on 16 vCPUs (AMD EPYC), summing to 45 min.", "BoltzTraP2, band interpolation and Boltzmann transport, 6 runs (20 atoms, 30 bands): from 5 s (35 irreducible k-points) to 91 s (3,139 irreducible k-points) on 4 vCPUs (Intel Xeon), summing to 2.3 min.", "Together these used 12 vCPU-hours."]}}